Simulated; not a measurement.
{"formula": "ScSnO2", "space_group": "R-3m", "property": "plasma frequency and Fermi velocity", "method": {"name": "r²SCAN", "program": "The DFT code and BoltzTraP2 26.3.1", "known_error": "In our tests on 28 metals, its plasma frequencies missed the measured ones by 13% in the median and were mostly too high, most of all in the magnets Fe and FeSn, at 1.7 and 2.6 times the measured."}, "notes": ["BoltzTraP2 interpolated the bands from 1008 irreducible k-points. The sums over the Fermi surface are at 300 K, without spin–orbit coupling. The plasma frequency is Drude's, unscreened. All electrons are taken to have one mean free path λ, which isn't calculated. Correlations that make electrons heavier are left out."], "structure": {"cell": {"a": 3.204, "c": 20.072}, "sites": [["Sc", "3a", 0, 0, 0], ["Sn", "3b", 0, 0, 0.5], ["O", "6c", 0, 0, 0.3855]], "relaxed_in": "r²SCAN", "starting_structure": "a calculated one from the Alexandria database"}, "values": {"plasma_frequency_eV": 6.0, "rms_fermi_velocity_1e5_m_per_s": 13.9, "resistivity_times_mean_free_path_1e-16_ohm_m2": 19.0, "lowest_plasma_frequency_eV": 1.08, "highest_plasma_frequency_eV": 7.3, "resistivity_times_mean_free_path_along_best_axis_1e-16_ohm_m2": 12.8, "resistivity_times_mean_free_path_along_worst_axis_1e-16_ohm_m2": 567}, "ground_state": {"method": "r²SCAN", "program": "dft", "energy_above_hull_meV_per_atom": 124, "magnetic_order": "none"}, "notes_on_the_results": {"notes": ["The plasma frequency is 7.30 eV in the ab plane and 1.08 along c, with a root mean square of 6.00. On their own k-mesh, these sums have 0.11 states per eV and atom at the Fermi level.", "The resistivity times λ is 12.8 × 10⁻¹⁶ Ω m² in the ab plane and 567 along c, with a harmonic mean of 19.0."]}, "run_times": {"this_property": ["r²SCAN single point with band energies, 4 runs (4 atoms, 800 k-points): from 8 s (bands at 144 k-points) to 15 s (bands at 320 k-points) on 4 vCPUs (AMD EPYC), summing to 44 s.", "r²SCAN single point with band energies (4 atoms, 800 k-points, bands at 1,008 k-points): 11 s on 16 vCPUs (AMD EPYC).", "BoltzTraP2, band interpolation and Boltzmann transport, 3 runs (4 atoms, 2 bands): from 5 s (319 irreducible k-points) to 8 s (1,008 irreducible k-points) on 4 vCPUs (AMD EPYC), summing to 19 s.", "Together these used 7.1 vCPU-minutes."]}}